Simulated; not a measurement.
{"formula": "Sc4NiPd3", "space_group": "P4/mmm", "property": "relaxed structure and formation energy", "method": {"name": "r²SCAN", "program": "dft", "known_error": "On alloys and other crystals with few anions or none in our tests, it missed measured formation enthalpies by 0.05 eV per atom and volumes by 1.5% on average. Its competing phases and elements may have used any of our builds. Put on one zero, their energies agreed within 0.13 meV per atom in nine of ten, but about one magnetic run in fifty ended in another state."}, "notes": ["A learned potential took the relaxation's first steps, and DFT finished it. No distortion of lower symmetry was looked for, except any that an order of spins or orbitals brings, so the crystal may be unstable against one.", "The hull is built from a list of measured and predicted phases of these elements, in the same method. Most of those were relaxed by a learned potential and then loosely by DFT, which in a few left the potential's cell as it was.", "In our tests the cohesive energies of 22 transition metals missed by 0.4 eV per atom on average, and a compound carries its elements' errors in proportion.", "The states at the Fermi level are averaged over about 0.1 eV.", "A label such as Sc1 counts that element's sites, in the structure's order.", "The formation energy is relative to hcp Sc (ferromagnetic in r²SCAN, unlike the real metal; the moments lower that metal by about 40 meV per Sc atom), ferromagnetic fcc Ni and fcc Pd (ferromagnetic in r²SCAN, unlike the real metal; the moments lower that metal by about 10 meV per Pd atom).", "Our list of phases has no other structure of this formula, so none was compared."], "values": {"formation_energy_eV_per_atom": -0.794, "energy_above_hull_meV_per_atom": 4, "cohesive_energy_eV_per_atom": 4.93, "band_gap_eV": 0.0, "states_at_fermi_level_per_eV_per_atom": 0.62, "unenhanced_sommerfeld_coefficient_mJ_per_K2_per_mol_of_atoms": 1.45, "density_g_per_cm3": 6.69, "volume_Å3_per_atom": 17.3, "magnetic_order": "none", "dimensions_of_bonding": 3, "is_polar": false, "nearest_neighbours_Å": {"Sc–Ni": 2.76, "Sc–Pd": 2.83}, "neighbours": {"Sc1": "4 Ni at 2.76 Å, 4 Pd at 2.85 Å and 6 Sc (1 at 3.05, 4 at 3.25 and 1 at 3.34 Å)", "Sc2": "8 Pd (4 at 2.83 and 4 at 2.84 Å) and 6 Sc (4 at 3.25 and 2 at 3.34 Å)", "Ni": "8 Sc at 2.76 Å and 2 Pd at 3.21 Å", "Pd1": "8 Sc at 2.84 Å and 6 Pd (4 at 3.25 and 2 at 3.33 Å)", "Pd2": "8 Sc (4 at 2.83 and 4 at 2.85 Å), 1 Ni at 3.21 Å and 5 Pd (4 at 3.25 and 1 at 3.33 Å)"}, "shortest_distances_of_other_pairs_Å": {"Ni–Ni": 3.25}, "lowest_mixture_of_other_formulas": [{"formula": "ScPd", "space_group": "Pm-3m", "share_of_atoms": 0.75, "formation_energy_eV_per_atom": -0.908, "structure_is_from": "the Materials Project"}, {"formula": "ScNi", "space_group": "Pm-3m", "share_of_atoms": 0.25, "formation_energy_eV_per_atom": -0.466, "structure_is_from": "the Materials Project"}], "energy_above_that_mixture_meV_per_atom": 4}, "structure": {"cell": {"a": 3.254, "c": 13.073}, "sites": [["Sc", "2g", 0, 0, 0.1165], ["Sc", "2g", 0, 0, 0.3721], ["Ni", "1c", 0.5, 0.5, 0], ["Pd", "1d", 0.5, 0.5, 0.5], ["Pd", "2h", 0.5, 0.5, 0.2456]], "relaxed_in": "r²SCAN", "before_relaxation": {"source": "a calculated one from the Alexandria database", "space_group": "P4/mmm", "cell": {"a": 3.258, "c": 13.325}, "sites": [["Sc", "2g", 0, 0, 0.1154], ["Sc", "2g", 0, 0, 0.3715], ["Ni", "1c", 0.5, 0.5, 0], ["Pd", "1d", 0.5, 0.5, 0.5], ["Pd", "2h", 0.5, 0.5, 0.2459]]}}, "notes_on_the_results": {"notes": ["The relaxed crystal is itself among the listed phases, one from Alexandria.", "No lower state came from starting with parallel or opposed spins. The first, coarse run had moments, which died in the relaxation."]}, "run_times": {"relaxation_and_ground_state": ["The learned potential PET-OMat, first guess at the structure, which DFT may not use (8 atoms): 10 s on 4 vCPUs (AMD EPYC).", "r²SCAN single point, 9 runs: from 7 s (8 atoms, 64 k-points, spin-polarised) to 33 s (16 atoms, 128 k-points, spin-polarised, light settings) on 4 vCPUs (AMD EPYC), summing to 2.9 min.", "r²SCAN single point (16 atoms, 128 k-points, spin-polarised, light settings): 18 s on 16 vCPUs (AMD EPYC).", "r²SCAN relaxation, 3 runs (8 atoms): from 11 s (256 k-points, spin-polarised, 5 steps) to 13 s (676 k-points, 4 steps) on 16 vCPUs (AMD EPYC), summing to 37 s.", "r²SCAN single point with band energies (8 atoms, 288 k-points, bands at 169 k-points): 24 s on 4 vCPUs (AMD EPYC).", "Together these used 28 vCPU-minutes."]}}